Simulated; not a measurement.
{"film": "amorphous Al₃O₃N", "guest": "W", "method": "Plane-wave PAW DFT in our DFT code, at Γ, in fixed periodic cells with one added atom of the guest. Many starts were proposed by a learned potential, and r²SCAN found every structure here, with a cutoff of 330 eV, coarse grids and a held total spin. Energies are single points at those structures, with a free spin and the program's search for lower electronic states, in r²SCAN, r²SCAN+rVV10 and PBEsol at 570 eV, and in HSE06 and DD-PBE0 at 510 eV. (The cutoffs are smooth, and the program's warnings quote their upper ends, 10% higher.) Another method may prefer another site, spin or path than r²SCAN's. DD-PBE0 is PBE0 with 1/ε∞ of exact exchange, here 0.31. A full shell with a wide gap was tested for a magnetic state only in r²SCAN. There is no spin–orbit coupling, and no thermal or zero-point term. A cell's highest filled and lowest empty Kohn–Sham levels are given where they lie at the guest, shifted for its images, which can put them outside the gap.", "cells": "The film is modelled by 6 periodic cells, with no surface, which were chosen from 12 for a low energy and a wide gap. First the learned potential PET-MAD-S 1.6 quenched them from the melt at a median rate of about 60 K/ps, with springs to keep hot anions from pairing. r²SCAN, in an earlier build of our DFT code, then aged each by keeping whichever of over 100 local disturbances lowered it, and r²SCAN+rVV10 relaxed it to zero stress. This record uses 2 of them.", "check_against_measurements": "We found no measured energy of solution or charge level to check these against. Ten ions' bonds in silica, two silicate glasses and As₂Se₃ were a mean of 3.7% from those in X-ray absorption, and mostly too long, which missed our mark of 3%. The measured ions have compensating charges nearby, which these lack, and six are in a glass of another composition.", "known_errors": "Cells scatter by a median 0.14 eV, and in 10 trials another seed's first search moved the stablest energy by a mean of 0.15 eV (each about 6% of a typical one), and at worst by 0.65 eV. In cells four times as large, 9 energies at charge +1 moved by a mean of 0.02 eV (about 1%), 16 at +2 by 0.10 eV (2%), and 10 at higher charges by 0.25 eV (5%), and at worst by 0.53 eV. About a tenth of charged sites have a potential that is centred away from the guest, and can be further off. VASP's r²SCAN, at the same structures, differed from 21 energies of solution by a mean of 0.04 eV (1.5%). A search twice as hard found a site over 0.1 eV lower for 16 of 81 charges, and ended that much higher for 3. Real films have rarer and deeper sites, and other defects, than a few small cells do, and their density may differ.", "film_alone": {"atoms_in_a_cell": {"Al": 48, "N": 16, "O": 48}, "density_g_per_cm3": 3.19, "r²SCAN_permittivity_at_Γ_as_a_median_of_three_cells": {"static": 8.93, "optical": 3.19}, "gap_at_Γ_eV": {"r²SCAN": 3.8, "r²SCAN+rVV10": 3.74, "PBEsol": 3.14, "HSE06": 4.7, "DD-PBE0": 5.99}}, "definitions": "An energy of solution is that of moving one atom from its own crystal (bcc W, relaxed in each semilocal method on a dense mesh), or from the vacuum, to the lowest site found in a cell. Any electrons go to or from the middle of that method's gap. A real contact sets another Fermi level, and each eV higher adds the charge × 1 eV, so a negative energy needn't mean that the metal dissolves. A charge is the whole cell's, and needn't be the guest's oxidation state. Its images are corrected by Kumagai and Oba's scheme. Charges from 0 to +4 were tried. A learned potential relaxed over 100 starts in a cell, in its voids and its bonds, and at each charge r²SCAN relaxed the lowest few and some others. The guest replaces no atom, so a slow reaction with the film could end lower. A charge has values only if r²SCAN leaves no loose electron, hole or spin in the film in at least half of the cells, though the film's own bonds may take up or give a pair of electrons. A level under 0 or over the gap lies in a band. Two of the film's atoms count as bonded up to 0.33 Å over their covalent radii's sum, unless both are Si, Ge, B or P and they share two or more N, O or C neighbours. A bond is listed as broken or made only if their distance also changes by over 0.5 Å, and a metal's contacts with metals, Si or Ge aren't listed.", "stablest_charge_at_mid-gap": {"r²SCAN": "+3", "r²SCAN+rVV10": "+3", "PBEsol": "+3", "HSE06": "+3", "DD-PBE0": "+3"}, "its_mean_energy_of_solution_eV": {"from_its_crystal": {"r²SCAN": 4.42, "r²SCAN+rVV10": 4.25, "PBEsol": 4.14}, "from_the_free_atom": {"r²SCAN": -3.5, "r²SCAN+rVV10": -4.11, "PBEsol": -5.01, "HSE06": -3.98, "DD-PBE0": -4.2}}, "references'_moments_μB": {"the_free_atom": 6.0}, "mean_charge_levels_over_the_valence_edge_eV": {"r²SCAN": {"+4/+3": 1.27, "+3/+1": 2.1, "+1/0": 2.73}, "r²SCAN+rVV10": {"+4/+3": 1.27, "+3/+1": 2.07, "+1/0": 2.74}, "PBEsol": {"+4/+3": 1.24, "+3/+1": 1.87, "+1/0": 2.32}, "HSE06": {"+4/+3": 1.91, "+3/+1": 2.83, "+1/0": 3.43}, "DD-PBE0": {"+4/+3": 2.58, "+3/+1": 3.57, "+1/0": 4.2}}, "methods_agree_on": {"the_stablest_charge": true, "the_sign_from_its_crystal": true, "the_sign_from_the_free_atom": true}, "by_charge": {"0": {"mean_from_its_crystal_eV": {"r²SCAN": 5.65, "r²SCAN+rVV10": 5.52, "PBEsol": 5.48}, "mean_from_the_free_atom_eV": {"r²SCAN": -2.28, "r²SCAN+rVV10": -2.84, "PBEsol": -3.67, "HSE06": -1.94, "DD-PBE0": -1.84}, "r²SCAN_lowest_sites": {"cell 1": {"film's_bonds_changed": {"broken": {"Al–O": 3, "Al–N": 2}, "made": {"Al–O": 2}}, "neighbours_Å": "O 2.10, N 2.15, N 2.27, O 2.36, O 2.42, Al 2.52, Al 2.63", "guest's_Bader_charge_e": 0.08, "cell's_moment_μB": 2.0, "guest's_Hirshfeld_moment_μB": 1.44, "highest_filled_level": {"over_the_film's_valence_edge_eV": 2.45, "share_on_the_guest": 0.49}, "lowest_empty_level": {"over_the_film's_valence_edge_eV": 3.75, "share_on_the_guest": 0.47}}, "cell 2": {"from_its_crystal_eV": 6.03, "film's_bonds_changed": {"broken": {"Al–O": 7}, "made": {"Al–O": 6}}, "neighbours_Å": "O 1.99, O 2.11, N 2.26, N 2.53, Al 2.58, Al 2.75", "guest's_Bader_charge_e": -0.01, "cell's_moment_μB": 2.0, "guest's_Hirshfeld_moment_μB": 1.41, "highest_filled_level": {"over_the_film's_valence_edge_eV": 2.51, "share_on_the_guest": 0.56}, "lowest_empty_level": {"over_the_film's_valence_edge_eV": 3.7, "share_on_the_guest": 0.43}, "atoms_within_3.6_Å_of_the_guest_xyz": "O 0.65 -0.45 1.83; O -1.55 1.22 -0.74; N 1.10 1.38 -1.41; N 2.07 -1.42 -0.32; Al -1.93 -1.71 0.00; Al 0.52 -2.64 -0.57; Al -1.05 -0.26 2.55; Al 2.41 0.11 -1.39; Al -0.41 2.51 -1.17; Al 2.23 -1.18 1.61; O -1.07 -2.48 -1.57; O 2.25 2.34 0.73; Al -3.29 0.93 -0.31; O -3.27 -0.88 -0.84; O -0.32 2.52 2.40"}}}, "+1": {"mean_from_its_crystal_eV": {"r²SCAN": 4.82, "r²SCAN+rVV10": 4.65, "PBEsol": 4.73}, "mean_from_the_free_atom_eV": {"r²SCAN": -3.11, "r²SCAN+rVV10": -3.7, "PBEsol": -4.42, "HSE06": -3.02, "DD-PBE0": -3.05}, "r²SCAN_lowest_sites": {"cell 1": {"charge_correction_in_that_eV": 0.14, "film's_bonds_changed": {"broken": {"Al–N": 2, "Al–O": 2}, "made": {"Al–O": 2}}, "neighbours_Å": "O 2.09, N 2.10, N 2.23, O 2.29, O 2.35, Al 2.59, Al 2.81", "guest's_Bader_charge_e": 0.59, "cell's_moment_μB": 3.0, "guest's_Hirshfeld_moment_μB": 2.15, "highest_filled_level": {"over_the_film's_valence_edge_eV": 1.54, "share_on_the_guest": 0.62}, "lowest_empty_level": {"over_the_film's_valence_edge_eV": 2.94, "share_on_the_guest": 0.5}, "atoms_within_3.6_Å_of_the_guest_xyz": "O 0.79 -0.16 1.92; N -1.42 1.41 0.65; N 1.99 -0.51 -0.87; O -0.39 0.27 -2.24; O 1.06 2.07 -0.30; Al 0.65 -2.08 1.40; Al -1.84 -2.10 0.28; Al 1.25 -0.66 -2.48; Al 2.57 1.18 -0.62; Al -0.74 2.85 -0.30; Al -2.25 -0.16 -2.33; O -0.95 -2.35 2.12; Al 2.15 0.88 2.45; Al -1.69 1.71 2.46; N -2.91 -1.51 -1.26; O 3.27 1.04 0.99; O 2.52 -2.07 1.46"}, "cell 2": {"from_its_crystal_eV": 5.15, "charge_correction_in_that_eV": 0.32, "film's_bonds_changed": {"broken": {"Al–O": 6}, "made": {"Al–O": 6}}, "neighbours_Å": "O 2.00, O 2.19, N 2.22, O 2.24, Al 2.67", "guest's_Bader_charge_e": 0.72, "cell's_moment_μB": 3.0, "guest's_Hirshfeld_moment_μB": 2.25, "highest_filled_level": {"over_the_film's_valence_edge_eV": 1.75, "share_on_the_guest": 0.62}, "lowest_empty_level": {"over_the_film's_valence_edge_eV": 3.31, "share_on_the_guest": 0.56}}}}, "+2": {"mean_from_its_crystal_eV": {"r²SCAN": 4.79, "r²SCAN+rVV10": 4.6, "PBEsol": 4.5}, "mean_from_the_free_atom_eV": {"r²SCAN+rVV10": -3.75, "PBEsol": -4.65, "HSE06": -3.25, "DD-PBE0": -3.33}, "r²SCAN_lowest_sites": {"cell 2": {"from_its_crystal_eV": 4.83, "charge_correction_in_that_eV": 0.92, "film's_bonds_changed": {"broken": {"Al–O": 4, "Al–N": 1}, "made": {"Al–O": 4}}, "neighbours_Å": "O 1.93, N 2.03, O 2.10, O 2.22, Al 2.72", "guest's_Bader_charge_e": 1.13, "cell's_moment_μB": 2.0, "guest's_Hirshfeld_moment_μB": 1.5, "highest_filled_level": {"over_the_film's_valence_edge_eV": 1.24, "share_on_the_guest": 0.61}, "lowest_empty_level": {"over_the_film's_valence_edge_eV": 2.53, "share_on_the_guest": 0.6}, "atoms_within_3.6_Å_of_the_guest_xyz": "O -1.85 -0.10 0.55; N 0.00 -2.02 0.16; O 1.02 0.97 -1.57; O -0.79 2.07 -0.12; Al 0.96 1.16 2.26; Al -1.67 -1.90 1.21; Al -0.25 2.14 -1.83; Al 1.00 -2.14 1.79; Al 1.25 -2.49 -1.26; O 2.55 -1.20 -1.22; O -0.66 -1.48 2.66; O -2.20 -0.99 -2.08; Al 2.57 0.30 -2.16; Al -3.33 -0.54 -0.53; O 0.34 -2.14 -2.82"}}}, "+3": {"mean_from_its_crystal_eV": {"r²SCAN": 4.42, "r²SCAN+rVV10": 4.25, "PBEsol": 4.14}, "mean_from_the_free_atom_eV": {"r²SCAN": -3.5, "r²SCAN+rVV10": -4.11, "PBEsol": -5.01, "HSE06": -3.98, "DD-PBE0": -4.2}, "r²SCAN_lowest_sites": {"cell 1": {"charge_correction_in_that_eV": 1.5, "film's_bonds_changed": {"broken": {"Al–O": 6, "Al–N": 3}, "made": {"Al–N": 1, "Al–O": 4}}, "neighbours_Å": "O 1.78, N 1.99, O 2.10, N 2.15, O 2.21, Al 2.62", "guest's_Bader_charge_e": 1.54, "cell's_moment_μB": 1.0, "guest's_Hirshfeld_moment_μB": 0.67, "highest_filled_level": {"over_the_film's_valence_edge_eV": 0.89, "share_on_the_guest": 0.55}, "lowest_empty_level": {"over_the_film's_valence_edge_eV": 2.39, "share_on_the_guest": 0.5}}, "cell 2": {"from_its_crystal_eV": 4.07, "charge_correction_in_that_eV": 1.72, "film's_bonds_changed": {"broken": {"Al–O": 7, "Al–N": 1}, "made": {"Al–O": 6}}, "neighbours_Å": "O 2.01, O 2.05, N 2.09, O 2.28, O 2.43, O 2.68", "guest's_Bader_charge_e": 1.85, "cell's_moment_μB": 3.0, "guest's_Hirshfeld_moment_μB": 2.26, "highest_filled_level": {"over_the_film's_valence_edge_eV": 0.94, "share_on_the_guest": 0.6}}}}, "+4": {"mean_from_its_crystal_eV": {"r²SCAN": 5.06, "r²SCAN+rVV10": 4.85, "PBEsol": 4.47}, "mean_from_the_free_atom_eV": {"r²SCAN": -2.87, "r²SCAN+rVV10": -3.51, "PBEsol": -4.68, "HSE06": -3.54, "DD-PBE0": -3.79}, "r²SCAN_lowest_sites": {"cell 1": {"charge_correction_in_that_eV": 2.77, "film's_bonds_changed": {"broken": {"Al–O": 6, "Al–N": 3}, "made": {"Al–N": 1, "Al–O": 4}}, "neighbours_Å": "O 1.78, N 1.88, N 2.06, O 2.07, O 2.21, Al 2.68", "guest's_Bader_charge_e": 1.95, "cell's_moment_μB": 0, "highest_filled_level": {"over_the_film's_valence_edge_eV": -0.7, "share_on_the_guest": 0.41}, "lowest_empty_level": {"over_the_film's_valence_edge_eV": 1.07, "share_on_the_guest": 0.56}, "atoms_within_3.6_Å_of_the_guest_xyz": "O -0.08 -1.70 -0.50; N 1.86 0.26 0.10; N -2.05 0.06 -0.20; O -0.36 1.80 -0.95; O -0.58 1.41 1.60; Al -1.71 1.91 0.27; Al -0.54 -0.87 2.48; Al 2.41 -1.16 -1.01; Al 2.15 -0.12 1.90; Al -2.28 -0.19 -2.07; Al -2.83 -1.35 0.62; O 1.71 -1.04 -2.60; Al 1.00 0.72 -3.13; Al 0.57 -3.31 -0.65; N 1.24 -1.28 2.93; N -0.81 -0.33 -3.34; O 2.28 1.59 -2.13; N -2.02 -1.93 2.20"}, "cell 2": {"from_its_crystal_eV": 4.48, "charge_correction_in_that_eV": 3.12, "film's_bonds_changed": {"broken": {"Al–O": 7, "Al–N": 1}, "made": {"Al–O": 5}}, "neighbours_Å": "O 1.95, O 2.02, N 2.05, O 2.10, O 2.28, O 2.47", "guest's_Bader_charge_e": 2.32, "cell's_moment_μB": 2.0, "guest's_Hirshfeld_moment_μB": 1.54, "highest_filled_level": {"over_the_film's_valence_edge_eV": -0.22, "share_on_the_guest": 0.64}, "lowest_empty_level": {"over_the_film's_valence_edge_eV": 1.77, "share_on_the_guest": 0.42}}}}}, "doubts": ["The cells are too small for a higher charge, which may be stabler.", "Some of these results are doubtful; see the notes after them."], "notes_on_the_results": {"doubts": ["At charge +2 in cell 1, a site that was lower only by the film's own settling was passed over.", "At charge +3 in cell 1, the film is close to its structure at another charge, which ends 0.59 eV lower in r²SCAN once the guest is taken out, and that gain isn't counted here either.", "At charge +4 in cell 1, the film is close to its structure at another charge, which ends 0.59 eV lower in r²SCAN once the guest is taken out, and that gain isn't counted here either."]}, "run_times": ["the guest's starting places, by geometry alone, 2 runs: 6 to 7 s each on 4 vCPUs (AMD EPYC 9755).", "relaxations with a learned potential, and not DFT, 20 runs (113 atoms): 4 to 34 s each on one shared H100.", "relaxations at each charge, in r²SCAN at the searches' cutoff, in our DFT code, 2 runs (113 atoms): 243 to 264 s each on one H100.", "single points in r²SCAN, then r²SCAN+rVV10, then PBEsol, with the search for lower states, in our DFT code, 12 runs (112 to 113 atoms): 37 to 338 s each on 8 vCPUs (AMD EPYC, AMD EPYC 9755).", "single points in HSE06, then DD-PBE0, with the search for lower states, in our DFT code, 2 runs (112 atoms): 12 to 13 s each on one H200.", "relaxations at each charge, in r²SCAN at the searches' cutoff, in our DFT code, 2 runs (113 atoms): 710 to 1,425 s each on 4 vCPUs (AMD EPYC 9755).", "relaxations of the film with the guest taken out, in r²SCAN at the searches' cutoff, in our DFT code, 4 runs (112 atoms): 37 to 479 s each on 4 vCPUs (AMD EPYC, AMD EPYC 9755).", "single points in r²SCAN, with the search for lower states, in our DFT code, 4 runs (112 atoms): 27 to 256 s each on 8 vCPUs (AMD EPYC, AMD EPYC 9755).", "single points in HSE06, then DD-PBE0, with the search for lower states, in our DFT code, 10 runs (113 atoms): 26 to 49 s each on one H100.", "the free atom in r²SCAN, in our DFT code (1 atoms): 44 s on 8 vCPUs (AMD EPYC).", "the free atom in r²SCAN+rVV10, in our DFT code (1 atoms): 45 s on 8 vCPUs (AMD EPYC).", "the free atom in PBEsol, in our DFT code (1 atoms): 18 s on 8 vCPUs (AMD EPYC).", "the free atom in HSE06, in our DFT code (1 atoms): 46 s on 8 vCPUs (AMD EPYC).", "the free atom in DD-PBE0, in our DFT code (1 atoms): 73 s on 8 vCPUs (AMD EPYC 9755).", "the guest's own crystal, relaxed in r²SCAN, in our DFT code (1 atoms): 10 s on 8 vCPUs (AMD EPYC).", "the guest's own crystal, relaxed in r²SCAN+rVV10, in our DFT code (1 atoms): 9 s on 8 vCPUs (AMD EPYC).", "the guest's own crystal, relaxed in PBEsol, in our DFT code (1 atoms): 8 s on 8 vCPUs (AMD EPYC)."]}